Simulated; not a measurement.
{"formula": "LiPtF6", "space_group": "R-3", "property": "band gap", "method": {"name": "HSE06, without phonons or spin–orbit coupling", "program": "dft", "known_error": "In our one test on a magnet of a 4d or 5d metal HSE06's gap was about 2 eV wider than the measured one, and in 44 magnetic insulators of 3d metals it missed by 0.7 eV on average."}, "notes": ["The least direct gap is taken within one spin.", "HSE06's band edges were sought on its k-mesh, at points where the ground state's bands lie at or near their edges, and where its own levels pointed to a narrower gap. So a place that symmetry doesn't fix is usually taken from those bands, and is only rough.", "HSE06 with spin–orbit coupling isn't set up here for magnets.", "Spin–orbit coupling, which is left out, may change this gap.", "Coordinates of k are in the reciprocal axes of the conventional cell.", "The remaining notes are on the crystal's structure and ground state.", "The ground state's two gaps alone don't show whether spin–orbit coupling has inverted the bands.", "Without a U, r²SCAN can turn an insulating oxide or halide with moments into a metal.", "The magnetic orders were compared without spin–orbit coupling, which is strong on Pt, and can change which is lowest.", "r²SCAN can give a metal moments that are too large, or that the real one lacks, and can choose the wrong order."], "caution": "The crystal's structure or ground state is in some doubt; see the notes after the results.", "values": {"band_gap_eV": 1.28, "gap_type": "indirect", "valence_top_at": "near k = (0.38, 0, 1.31)", "conduction_bottom_at": "Γ", "least_direct_gap_eV": 1.54, "least_direct_gap_at": "zone-boundary point k = (0.5, 0, 0.5)", "band_gap_with_spin_orbit_eV": null, "sizes_of_the_largest_moments_within_atomic_spheres_μB": {"Pt": 0.44}}, "structure": {"cell": {"a": 4.962, "c": 13.533}, "sites": [["Li", "3a", 0, 0, 0], ["Pt", "3b", 0, 0, 0.5], ["F", "18f", 0.0128, 0.3665, 0.2483]], "relaxed_in": "r²SCAN", "starting_structure": "a calculated one from the Materials Project"}, "ground_state": {"method": "r²SCAN", "program": "dft", "energy_above_hull_meV_per_atom": 0, "band_gap_eV": 0.0, "band_gap_with_spin_orbit_eV": 0.06, "magnetic_order": "ferromagnetic"}, "notes_on_the_results": {"notes": ["Both edges belong to the minority spin.", "The structure was relaxed as a metal's, since r²SCAN leaves it no gap.", "The remaining notes are on the crystal's structure and ground state.", "The Pt ions lie on a symmetry axis and, by a rough count from the net moment, may have their d level partly filled. Uniform strains that split it led to no clearly lower state, but no run started from a Jahn–Teller distortion that alternates from ion to ion. So r²SCAN could have missed a gap that needs such a distortion, or an order of the orbitals or charges.", "Spin–orbit coupling takes the ground state's largest spin moment from 0.37 to 0.21 μB."]}, "run_times": {"this_property": ["HSE06 single point with band energies, 2 runs (8 atoms, 196 k-points, spin-polarised): 31 s (bands at 4 k-points) and 32 s (bands at 7 k-points) on 16 vCPUs (AMD EPYC)."]}}